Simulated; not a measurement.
{"material": "Tl(0001) on W-ended W₂B(001) (CuAl₂ structure)", "family": "metal films on borides", "design": {"metal": "Tl(0001)", "substrate": "W2B(001):W"}, "interface": "Tl(0001) on W-ended W₂B(001) (CuAl₂ structure)", "metal_structure": "hcp", "model": "A clean film on a clean face, at 0 K. It is strained to a common cell with at least six of its atoms to a layer, and never to a smaller one or a multiple of that, even where the two lattices match, so it usually meets the face at many different sites. The work of adhesion is the work to part them, or twice the metal's surface energy if that is less. The contact angle follows from it by the Young–Dupré equation.", "method": "r²SCAN+rVV10 with PAW at 450 eV, in the DFT code. The learned potential PET-MAD searched for the face's reconstruction and the film's placing, and DFT relaxed the lowest that it found, with the ceramic's lower half held and the film's outer layers rigid. There is no dipole correction. Each material's crystal and surface energy, and an insulator's band edges, were calculated once beforehand, and aren't among this design's timed runs.", "check_against_measurements": {"summary": "The work of adhesion was compared with published wetting, mostly read at second hand (Samsonov 1973, Passerone 2006 and 2007, and others). Nearly all is of liquid drops, whose works were divided by 0.78, the median ratio of the liquids' measured tensions to the calculated surface energies. On 18 pairs, changes were 1.21 J/m² off, against 1.36 for predicting none. All 18 were calculated to wet fully, though 13 were measured at over 90°, perhaps on oxidised faces. Each value is then twice the metal's surface energy, whatever the substrate. With one disputed pair, Cu on TiB₂, the method is no better than predicting no change. The height is unchecked. Those pairs are all on TiB₂, ZrB₂ and HfB₂, so the other borides are unchecked, as are films of Sb, Bi and compounds.", "properties": {"work of adhesion": {"bar": "missed, with an error in a change of 1.21 J/m² where at most 0.45 was allowed, and 55% of signs right where 80% were needed", "least_change_taken_as_resolved": "1.3 J/m²"}}}, "warnings": ["This face's ending names its highest atoms, or an ionic crystal's highest cation, which needn't make up its whole outer plane.", "To fit the cell, the film is strained by over 7% in one direction, far more than a thick film would hold. The work to part is that strained film's, while the metal's surface energy, which sets the contact angle and caps the work of adhesion, is the unstrained one."], "work_of_adhesion_J_per_m2": 0.94, "work_to_part_J_per_m2": 2.07, "work_to_part_before_sides_relax_J_per_m2": 2.29, "work_to_part_by_PET_MAD_J_per_m2": 1.86, "given_back_as_sides_relax_J_per_m2": {"film": 0.13, "ceramic": 0.08}, "contact_angle_degrees": 0, "metal_surface_energy_J_per_m2": 0.47, "ceramic_surface_energy_mean_of_both_faces_J_per_m2": 3.58, "first_layer_above_highest_ceramic_atom_angstrom": 2.52, "first_layer_to_nearest_ceramic_atom": {"Tl–W": {"least_angstrom": 2.87, "mean_angstrom": 2.94, "film_atoms": 6, "film_atoms_near_the_least": 6, "near_means_within_angstrom": 0.35}, "Tl–B": {"least_angstrom": 3.65, "mean_angstrom": 3.92, "film_atoms": 6, "film_atoms_near_the_least": 5, "near_means_within_angstrom": 0.35}}, "in_the_top_angstrom_of_a_cell_of_the_bare_face": "4 W and 1 B", "area_angstrom2": 61.6, "film_principal_strains": [0.0606, -0.0815], "angle_as_laid_between_film_shortest_in_plane_bond_and_face_shortest_repeat_degrees": 0.0, "k_mesh": [5, 3, 1], "crystals": ["W₂B is indexed in I4/mcm, with a = 5.551 Å, c = 4.748 Å, as DFT relaxed it. It started from the Crystallography Open Database's entry 1511333, which PET-MAD relaxed first."], "structure_relaxed_by_PET_MAD": {"cell_angstrom": [[5.551, 0.0, 0.0], [0.0, 11.102, 0.0], [0.0, 0.0, 29.877]], "elements": ["W", "W", "W", "W", "W", "W", "W", "W", "B", "B", "B", "B", "W", "W", "W", "W", "W", "W", "W", "W", "B", "B", "B", "B", "W", "W", "W", "W", "W", "W", "W", "W", "B", "B", "B", "B", "W", "W", "W", "W", "W", "W", "W", "W", "B", "B", "B", "B", "Tl", "Tl", "Tl", "Tl", "Tl", "Tl", "Tl", "Tl", "Tl", "Tl", "Tl", "Tl", "Tl", "Tl", "Tl", "Tl", "Tl", "Tl", "Tl", "Tl", "Tl", "Tl", "Tl", "Tl"], "positions_angstrom": [[4.488, 9.176, 13.313], [4.594, 3.786, 13.34], [1.069, 7.465, 13.309], [0.984, 1.75, 13.342], [1.912, 10.069, 13.324], [1.71, 4.567, 13.331], [3.641, 6.582, 13.323], [3.835, 0.995, 13.328], [2.776, 8.326, 11.979], [2.777, 2.781, 12.321], [0.034, 11.046, 12.279], [-0.034, 5.603, 12.269], [1.816, 6.466, 10.974], [1.837, 0.958, 11.003], [3.74, 10.188, 10.981], [3.717, 4.596, 11.007], [4.625, 7.362, 10.977], [4.602, 1.838, 10.998], [0.924, 9.294, 10.977], [0.948, 3.713, 10.998], [0.009, 0.022, 9.759], [-0.007, 5.528, 9.763], [2.776, 8.326, 9.876], [2.776, 2.774, 9.774], [4.608, 9.269, 8.586], [4.608, 3.718, 8.586], [0.943, 7.384, 8.586], [0.943, 1.833, 8.586], [1.833, 10.159, 8.586], [1.833, 4.608, 8.586], [3.718, 6.494, 8.586], [3.718, 0.943, 8.586], [2.775, 8.326, 7.439], [2.775, 2.775, 7.439], [0.0, 0.0, 7.448], [0.0, 5.551, 7.448], [1.818, 6.512, 6.24], [1.818, 0.961, 6.24], [3.733, 10.14, 6.24], [3.733, 4.589, 6.24], [4.59, 7.369, 6.24], [4.59, 1.819, 6.24], [0.961, 9.283, 6.24], [0.961, 3.732, 6.24], [0.0, 11.101, 5.51], [0.0, 5.55, 5.51], [2.776, 8.326, 5.5], [2.776, 2.775, 5.5], [8.182, 12.03, 15.966], [5.513, 10.299, 15.854], [8.482, 15.766, 15.957], [5.568, 13.908, 15.947], [8.33, 19.463, 15.802], [5.584, 17.502, 15.852], [4.829, 12.214, 18.685], [7.592, 10.352, 18.693], [4.863, 15.963, 18.721], [7.624, 14.097, 18.742], [4.819, 19.644, 18.676], [7.621, 17.817, 18.6], [7.196, 12.259, 21.619], [4.42, 10.409, 21.619], [7.196, 15.96, 21.619], [4.42, 14.11, 21.619], [7.196, 19.66, 21.619], [4.42, 17.81, 21.619], [3.495, 12.259, 24.377], [6.27, 10.409, 24.377], [3.495, 15.96, 24.377], [6.27, 14.11, 24.377], [3.495, 19.66, 24.377], [6.27, 17.81, 24.377]]}, "structure_relaxed_by_DFT": {"cell_angstrom": [[5.551, 0.0, 0.0], [0.0, 11.102, 0.0], [0.0, 0.0, 29.877]], "elements": ["W", "W", "W", "W", "W", "W", "W", "W", "B", "B", "B", "B", "W", "W", "W", "W", "W", "W", "W", "W", "B", "B", "B", "B", "W", "W", "W", "W", "W", "W", "W", "W", "B", "B", "B", "B", "W", "W", "W", "W", "W", "W", "W", "W", "B", "B", "B", "B", "Tl", "Tl", "Tl", "Tl", "Tl", "Tl", "Tl", "Tl", "Tl", "Tl", "Tl", "Tl", "Tl", "Tl", "Tl", "Tl", "Tl", "Tl", "Tl", "Tl", "Tl", "Tl", "Tl", "Tl"], "positions_angstrom": [[4.419, 9.17, 13.313], [4.621, 3.805, 13.32], [1.114, 7.48, 13.302], [0.95, 1.756, 13.322], [1.798, 10.118, 13.292], [1.739, 4.64, 13.28], [3.759, 6.533, 13.286], [3.805, 0.903, 13.281], [2.772, 8.326, 11.998], [2.784, 2.778, 12.375], [0.004, 11.061, 12.195], [-0.002, 5.594, 12.179], [1.825, 6.486, 10.966], [1.838, 0.971, 10.988], [3.729, 10.168, 10.97], [3.713, 4.58, 10.988], [4.632, 7.356, 10.958], [4.585, 1.844, 10.994], [0.916, 9.301, 10.962], [0.972, 3.705, 10.988], [0.0, 0.025, 9.789], [-0.001, 5.526, 9.79], [2.774, 8.328, 9.844], [2.777, 2.775, 9.765], [4.608, 9.269, 8.586], [4.608, 3.718, 8.586], [0.943, 7.384, 8.586], [0.943, 1.833, 8.586], [1.833, 10.159, 8.586], [1.833, 4.608, 8.586], [3.718, 6.494, 8.586], [3.718, 0.943, 8.586], [2.775, 8.326, 7.439], [2.775, 2.775, 7.439], [0.0, 0.0, 7.448], [0.0, 5.551, 7.448], [1.818, 6.512, 6.24], [1.818, 0.961, 6.24], [3.733, 10.14, 6.24], [3.733, 4.589, 6.24], [4.59, 7.369, 6.24], [4.59, 1.819, 6.24], [0.961, 9.283, 6.24], [0.961, 3.732, 6.24], [0.0, 11.101, 5.51], [0.0, 5.55, 5.51], [2.776, 8.326, 5.5], [2.776, 2.775, 5.5], [8.141, 12.099, 15.906], [5.477, 10.362, 15.778], [8.452, 15.696, 15.901], [5.536, 13.922, 15.936], [8.298, 19.46, 15.737], [5.554, 17.46, 15.782], [4.758, 12.127, 18.61], [7.567, 10.266, 18.554], [4.794, 15.934, 18.642], [7.552, 14.049, 18.671], [4.825, 19.586, 18.555], [7.581, 17.77, 18.502], [7.194, 12.261, 21.471], [4.418, 10.41, 21.471], [7.194, 15.961, 21.471], [4.418, 14.111, 21.471], [7.194, 19.662, 21.471], [4.418, 17.812, 21.471], [3.493, 12.261, 24.23], [6.269, 10.41, 24.23], [3.493, 15.961, 24.23], [6.269, 14.111, 24.23], [3.493, 19.662, 24.23], [6.269, 17.812, 24.23]]}, "work_of_adhesion_is_capped": "The calculated work to part is larger than the metal's own work of cohesion, so the work of adhesion is the latter. The work to part is the interface's, and a margin of under about 0.1 J/m² doesn't settle which would break first.", "notes_on_the_results": {"warnings": ["Relaxed from where they part, the two sides would give 2.16 J/m². The work to part is less, since a side lies lower when it's relaxed as it was first made."]}, "run_times": ["search of a film's placings with PET-MAD (72 atoms): 54 s on 16 vCPUs (AMD EPYC).", "r²SCAN+rVV10 relaxation of a slab, 5 runs (24 to 72 atoms): 59 to 207 s each on 16 vCPUs (AMD EPYC)."]}